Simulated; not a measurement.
{"defect": "interstitial H", "place": "4.1 Å into the Si from interface 2, Si(111) under Si₃N₄", "stack": "Si₃N₄ on Si(111)", "series": ["interstitial H in a stack of Si₃N₄ on Si(111), by its depth at interface 2, Si(111) under Si₃N₄"], "model": "The clean cell has 280 atoms and is 11.5 × 13.3 Å in the plane. It repeats 15 Å of Si and 12 Å of amorphous Si₃N₄, with no vacuum. In the plane the Si has r²SCAN's lattice constant (a = 5.444 Å). The film is one small network of about 2.8 g/cm³, which stands in for the glass. 15% of its atoms are H, which its band edges and permittivity leave out. The channel's atoms with one, two and three bonds to N number 11, 0 and 0 at interface 1, and 11, 0 and 0 at interface 2. The cell has one twofold N atom and one fourfold N atom. The cell is one of 48 networks that were annealed by switching bonds under a model of springs, with 25 H atoms on chosen sorts of site. The learned potential PET-MAD relaxed the lowest, and r²SCAN chose among eight for a low energy, a clean gap, a small field in the channel and a usual density. The cell was aged until 47 anneals and pushes with PET-MAD proposed nothing that r²SCAN put 0.01 eV lower. r²SCAN then relaxed its atoms and its period. A real interface has many local structures, and this is only one.", "method": "Plane-wave PAW DFT in our DFT code, with waves that fade out about a cutoff of 510 eV and end at 561, the one k-point (¼, ¼, ¼) and 0.01 eV of Gaussian smearing. The meta-GGA r²SCAN and the screened hybrid HSE06 each relaxed all the atoms, at a fixed lattice. The learned potential PET-MAD, which knows no charge, relaxed 64 starts near this site and proposed 29 forms. Rough neutral single points, and then the relaxed states' orbitals, suggested which charges could be stable with the Fermi level between about -0.2 and 1.4 eV on HSE06's scale below. No charge past ±4 was tried, nor past ±2 in a cell that differs from the clean one only by an O atom or an added H. r²SCAN relaxed the likeliest forms, and some that were built by rule, with the charge +1, 0 or −1. In each charge that it held, it also relaxed any new form among the lowest two that another learned potential found from those forms and 32 or more distortions. That search had two rounds, whose starts and forms are counted together, repeats included. The second had more and other distortions, and handed up to twice as many forms to r²SCAN. HSE06 relaxed the lowest of them and further starts, with the charge +1, 0 or −1. Each charge's lowest state was then solved again, in every functional, with a free spin and a search for lower electronic states. A charge counts only if it stays at the defect. Its periodic images are removed by this study's own solution of Komsa and Pasquarello's model, with a Gaussian charge and a fitted dipole between layers of calculated permittivity, lined up at the far atoms. As a check, HSE06 relaxed each state again in a cell of twice the area, without that search. A layer's band edges are calculated apart, in the same functional on a k-mesh, and lined up by the potential at its inner atoms. They are the bulk material's, and lack a thin layer's confinement, though a monolayer's are those of the lone sheet. A crystal's have r²SCAN's shift from spin–orbit coupling, which nothing else has, and a glass's lie in the tails of its bands. No energy has vibrations or temperature.", "known_errors": "Against 10 measured levels of dangling bonds at Si and SiC under SiO₂, HSE06 was 0.58 eV off on average (28% of the gap). That failed our check, as it did no better between like cases than predicting no change. On Si its +1/0 levels were on average 0.31 eV too low (28%), and its 0/−1 levels 0.13 eV too high (12%). On SiC those of a C adatom over a second-layer C, which may not be the measured centre, were 2.01 eV too high (62%). Against 46 measured levels of main-group defects in bulk crystals, placed in the middle of such stacks' channels, HSE06 gave a value for 43, and was 0.13 eV off on average (7% of the gap). That missed our marks, but beat predicting no change between like cases. Against 24 measured levels of transition metals placed likewise, HSE06 was 0.18 eV off on average (13% of the gap). That passed our check. Against 9 measured levels in insulators, which are less surely assigned, HSE06 gave a value for 7, and was 0.54 eV off on average (8% of the insulator's calculated gap), mostly too low. That missed our marks, but beat predicting no change between like cases. Against 36 measured valence offsets at insulators, HSE06 was 0.73 eV off on average (36% of their size), mostly too low. That missed our marks, but beat predicting no change between like cases. HSE06's isotropic hyperfine couplings were a median of 22% from 9 measured ones. That missed our marks, but beat predicting no change between like cases. This stack's HSE06 barrier for holes from Si into amorphous Si₃N₄, as a mean over its interfaces, is 0.50 eV (26%) under the median of 5 laboratories' measurements. This stack's HSE06 barrier for electrons from the valence edge of Si into amorphous Si₃N₄, as a mean over its interfaces, is 0.13 eV (4%) under one laboratory's measurement. At the nitride's K centre (a dangling bond on Si with three N behind it), HSE06 had the neutral's spin on that Si, as measured, at 6 of 6 sites, and the measured negative U at 2 of 6 sites (with no value at 1). The mean of its two levels was 1.22 eV too low (27% of the gap). This is no independent check. A 4×4 k-mesh moved r²SCAN's formation energies of seven defects by up to 0.03 eV (about 1%) in a stack on Si that is 12 Å wide, and a Si vacancy's by 0.18 eV (about 5%) in one of 11 Å. The search for forms had one round unless the method says two, and it can miss a lower one, above all in a glass. After one round, a harder search put some charge over 0.1 eV lower in r²SCAN in 18 of 70 random defects, by 0.55 eV on average (19% of those formation energies) and up to 1.3. After two, a third round did so in 8 of 50 others, by 0.47 eV on average (23% of those formation energies) and up to 1.0. A state with fewer than two unpaired electrons had our DFT code's light search for lower electronic states, and its standard one lowered none of 180 such states. In 139 defects, VASP's r²SCAN levels on the same structures differed by 0.02 eV on average (0.8% of the first layer's HSE06 gap).", "notes": ["In charge −1 it lies 5.7 Å into the Si from interface 2, Si(111) under Si₃N₄."], "conventions": "Edges, levels and orbitals count from each functional's own valence edge of Si, where that layer comes nearest to the defect. A formation energy has the Fermi level there, and exchanges atoms with H₂ molecules. Atoms keep their numbers in the clean stack. The near atoms' places count from the defect's centre, with z across the layers. Each is at its periodic image nearest that, so a bond may cross the cell's edge. An IAO charge is an atom's charge in our DFT code's intrinsic atomic orbitals. A distortion includes any shift of whole layers against each other, which so small a cell can exaggerate.", "band_edges_eV": {"HSE06": {"Si": {"valence": 0.0, "conduction": 1.13}, "amorphous Si₃N₄": {"valence": -1.34, "conduction": 3.1}}, "HISS": {"Si": {"valence": 0.0, "conduction": 1.41}, "amorphous Si₃N₄": {"valence": -1.63, "conduction": 3.64}}, "TASK": {"Si": {"valence": 0.0, "conduction": 1.0}, "amorphous Si₃N₄": {"valence": -1.22, "conduction": 3.29}}, "r²SCAN": {"Si": {"valence": 0.0, "conduction": 0.76}, "amorphous Si₃N₄": {"valence": -1.0, "conduction": 2.56}}, "G₀W₀ from HSE06, in the bulk crystal, on HSE06's scale, with no like correction to the defect's levels": {"known_error": "G₀W₀'s edges aren't shown to be better than the hybrids'.", "Si": {"valence": -0.55, "conduction": 0.86}}}, "lowest held charges as the Fermi level rises through the gap of Si": {"HSE06": ["+1", "0", "−1"], "HISS": ["+1", "0", "−1"], "TASK": ["+1", "0", "−1"], "r²SCAN": ["+1", "0"]}, "charge_transition_levels": [{"charges": "+1/0", "eV": {"HSE06": 0.86, "HISS": 1.1, "TASK": 0.63, "r²SCAN": 0.55}, "against Si": {"in the gap": ["HSE06", "HISS", "TASK", "r²SCAN"]}, "in_HSE06": {"both_charges_can_be_the_lowest": true, "mass_weighted_distortion_angstrom_root_u": 1.0, "from the edges of Si, eV": {"over_valence": 0.86, "under_conduction": 0.27}, "from the edges of amorphous Si₃N₄, eV": {"over_valence": 2.2, "under_conduction": 2.24}, "at the fixed atoms of charge +1": {"vertical_level_eV": 0.96, "relaxation_energy_eV": 0.1}, "at the fixed atoms of charge 0": {"vertical_level_eV": 0.75, "relaxation_energy_eV": 0.11}, "eV in a cell of twice the area": 0.85}}, {"charges": "0/−1", "eV": {"HSE06": 0.96, "HISS": 1.27, "TASK": 0.84, "r²SCAN": 0.8}, "against Si": {"in the gap": ["HSE06", "HISS", "TASK"], "over the conduction edge": ["r²SCAN"]}, "in_HSE06": {"both_charges_can_be_the_lowest": true, "mass_weighted_distortion_angstrom_root_u": 5.2, "note": "The two charges differ in their bonds, so the distortion and any relaxation energy include that rebonding, which may have a barrier.", "from the edges of Si, eV": {"over_valence": 0.96, "under_conduction": 0.17}, "from the edges of amorphous Si₃N₄, eV": {"over_valence": 2.3, "under_conduction": 2.14}, "at the fixed atoms of charge −1": {"vertical_level_eV": 0.36, "relaxation_energy_eV": 0.6}, "eV in a cell of twice the area": 0.94}}], "U = E(q+1) + E(q−1) − 2E(q), in eV, by q": {"0": {"HSE06": 0.1, "HISS": 0.17, "TASK": 0.21, "r²SCAN": 0.25}}, "agreement_of_the_functionals": {"formation_energies_of_one_sign": "3 of 3"}, "run_times": ["r²SCAN relaxation in our DFT code, 36 runs (280 to 281 atoms): 68 to 673 s each on 16 vCPUs (AMD EPYC, AMD EPYC 9755, Intel Xeon, Intel Xeon 6975P-C).", "search of the defect's forms with the learned potential PET-MAD, 2 runs (281 atoms): 348 to 386 s each on 16 vCPUs (AMD EPYC, Intel Xeon).", "r²SCAN single point with a search for lower states in our DFT code, 6 runs (280 to 281 atoms): 105 to 320 s each on 16 vCPUs (AMD EPYC, Intel Xeon, Intel Xeon 6975P-C).", "r²SCAN rough single points on the proposed forms in our DFT code, 8 runs (281 atoms): 55 to 218 s each on 16 vCPUs (AMD EPYC, Intel Xeon).", "relaxations with a learned potential, and not DFT, 6 runs (281 atoms): 5 to 12 s each on one shared H100.", "HSE06 relaxation in our DFT code, 4 runs (280 to 281 atoms): 313 to 843 s each on 16 vCPUs (AMD EPYC, Intel Xeon).", "HSE06 single point with a search for lower states in our DFT code (280 atoms): 31 s on one H200.", "HSE06 single point with a search for lower states in our DFT code, 6 runs (281 atoms): 588 to 1,001 s each on 32 vCPUs (AMD EPYC, Intel Xeon).", "HISS single point with a search for lower states in our DFT code, 3 runs (281 atoms): 506 to 613 s each on 32 vCPUs (AMD EPYC).", "HISS single point with a search for lower states in our DFT code (280 atoms): 64 s on one H200.", "TASK single point with a search for lower states in our DFT code, 4 runs (280 to 281 atoms): 109 to 379 s each on 16 vCPUs (AMD EPYC, Intel Xeon).", "HSE06 relaxation in our DFT code (560 atoms): 37 s on one H200.", "HSE06 relaxation in our DFT code, 3 runs (561 atoms): 39 to 71 s each on one H100."]}